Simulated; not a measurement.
{"reaction": "ReH(CO)5 → ReH(CO)4 + CO", "what": "Loss of CO from pentacarbonylhydridorhenium as a neutral molecule, in the gas", "ligands": {"CO": "carbonyl"}, "about": "Each species is calculated as one uncharged molecule in vacuum, in its lowest form found, whatever its form in a real solid, liquid or vapour. Molecules are chosen to fill series, and some have never been made.", "series": ["Loss of CO from Re(CO)5Z as a neutral molecule, in the gas"], "method": {"program": "The DFT code, in Gaussian basis sets, with all electrons and scalar relativity (X2C).", "structures": "Shapes, conformers and spins were searched with the learned potential OrbMol-v2. The lowest few of each spin were then relaxed in PBE0-D3(BJ), which also gave the harmonic vibrations. That used x2c-TZVPPall on C and H, and the energies' basis on other atoms.", "energies": "Single points on those structures, each with a search for lower electronic states, in x2c-TZVPPall (quadruple zeta from K on) with added diffuse functions, and with no counterpoise correction. Open shells are unrestricted, and so is a singlet where that lowers it. Each species has the spin that is lowest in ωB97M-V, which is the main method. ωB97M(2) is a double hybrid. Its second-order term can fail badly for a partly filled d shell, above all in the first row.", "CCSD(T)": "On restricted Hartree–Fock orbitals, in x2c-TZVPPall, plus MP2's change on going to x2c-QZVPPall with added diffuse functions. Hf to Hg instead have cc-pwCVTZ-PP and cc-pwCVQZ-PP, with core potentials. The valence is correlated, with any shells just under it, and the rest is frozen. It isn't extrapolated to a complete basis.", "thermal_terms": "An ideal gas at 1 bar, of rigid rotors with PBE0-D3(BJ)'s unscaled harmonic vibrations. The entropy of modes under about 100 cm⁻¹ is damped by Grimme's formula. Only one conformer counts, so entropies and free energies of floppy molecules are rough. All the methods share these terms, and the spin–orbit shift.", "charges_and_bond_orders": "Intrinsic charges and spin populations come from the DFT code's own form of intrinsic atomic orbitals, and bond orders are Wiberg–Mayer indices in similar orbitals.", "spin_orbit_coupling": "Its shift is that of self-consistent two-component PBE0, in a triple-zeta basis with spin–orbit core potentials on heavy atoms. A light degenerate radical has its first-order lowering instead, and a free F, Cl or Br atom has its hydride's shift plus that lowering (an atom's from the DFT code's built-in PBE atom)."}, "check_against_measurements": "This reaction counts as unchecked, as the check had too few cases like it. On 25 measured binding enthalpies of neutral ligands (mostly CO on transition metals, and amines and ethers on group 13), ωB97M-V is off by a mean of 13 kJ/mol (12%), and misses the marks that were set beforehand.", "check_of_the_search": "Of 139 random reactions that were searched again, with 2.5 times the effort and other random starts, 0 of 263 species and 2 of 32 saddles came out over 4 kJ/mol lower. The largest fall in a barrier was 41 kJ/mol (13%). The reaction enthalpies moved by a mean of 0.1 kJ/mol (0.04%). That leaves out 1 whose repeat hadn't ended.", "products_less_reactants": {"enthalpy_at_298_K_kJ_per_mol": {"ωB97M-V": 191.3, "PBE0-D3(BJ)": 204.7, "r²SCAN-D4": 208.3, "ωB97M(2)": 204.1, "CCSD(T)": 192.1}, "agreement": "The 5 values agree on its sign. They span 17 kJ/mol, or 9% of ωB97M-V's.", "its_parts_kJ_per_mol": {"ωB97M-V electronic energy": 201.3, "spin–orbit shift": -2.6, "PBE0-D3(BJ) zero-point energy": -10.3, "heating to 298 K": 2.9}, "PBE0-D3(BJ)_entropy_at_298_K_J_per_mol_K": 168, "ωB97M-V_Gibbs_energy_at_1_bar_kJ_per_mol": {"298 K": 141, "500 K": 106, "700 K": 70}, "D3(BJ)_dispersion's_part_of_PBE0's_value_kJ_per_mol": 5.6}, "the_broken_bond_in_PBE0-D3(BJ)": {"ligand": "CO", "distances_Å": {"Re–C": 1.989}, "bond_order": 0.82, "relaxed_force_constant_N_per_m": 274, "ligand's_intrinsic_charge_e": -0.02, "ligand's_Bader_charge_e": -0.19, "electronic_energy_to_part_the_unrelaxed_fragments_kJ_per_mol": 240, "their_relaxation_afterwards_kJ_per_mol": {"the rest": -25, "the ligand": -1}}, "ceilings_on_the_rate": {"method": "A rough ceiling, as no path was searched: the equilibrium constant, times the rate at which the two products would rejoin if every collision of hard spheres 5 Å across did so, and at most kT/h. A barrier to rejoining, a change of spin or the need to line up makes the real rate lower, perhaps by powers of ten. It's the forward rate alone, in the high-pressure limit, so a small molecule at a reactor's pressure can be far slower, and a surface far faster. The rates aren't checked against measurements, and an error of 10 kJ/mol changes one 8-fold at 300 °C. The methods share their entropies, whose error can be tenfold too, and isn't in the spread.", "200 °C": {"log10_of_the_rate_per_s": {"ωB97M-V": -2.3, "PBE0-D3(BJ)": -3.8, "r²SCAN-D4": -4.2, "ωB97M(2)": -3.7, "CCSD(T)": -2.4}, "spread_across_methods_in_powers_of_ten": 1.9, "in_ωB97M-V": {"set_by": "the products' parting", "ΔH_kJ_per_mol": 190, "log10_of_the_prefactor_of_exp(−ΔH/RT)_per_s": 18.7}}, "300 °C": {"log10_of_the_rate_per_s": {"ωB97M-V": 1.4, "PBE0-D3(BJ)": 0.2, "r²SCAN-D4": -0.2, "ωB97M(2)": 0.2, "CCSD(T)": 1.3}, "spread_across_methods_in_powers_of_ten": 1.5, "in_ωB97M-V": {"set_by": "the products' parting", "ΔH_kJ_per_mol": 189, "log10_of_the_prefactor_of_exp(−ΔH/RT)_per_s": 18.7}}, "400 °C": {"log10_of_the_rate_per_s": {"ωB97M-V": 4.0, "PBE0-D3(BJ)": 2.9, "r²SCAN-D4": 2.7, "ωB97M(2)": 3.0, "CCSD(T)": 3.9}, "spread_across_methods_in_powers_of_ten": 1.3, "in_ωB97M-V": {"set_by": "the products' parting", "ΔH_kJ_per_mol": 189, "log10_of_the_prefactor_of_exp(−ΔH/RT)_per_s": 18.6}}}, "species": [{"species": "ReH(CO)5", "name": "pentacarbonylhydridorhenium", "formula": "C5HO5Re", "spin": "singlet", "spins_tried": ["singlet", "triplet", "quintet"], "starts_relaxed": {"by the learned potential": 28, "by DFT, until clearly higher": 3}, "in_PBE0-D3(BJ)": {"bonds_to_the_centre": [{"ligand": "H", "count": 1, "distances_Å": {"Re–H": 1.726}, "bond_order": 0.51, "relaxed_force_constant_N_per_m": 209, "ligand's_intrinsic_charge_e": -0.23}, {"ligand": "CO", "count": 5, "distances_Å": {"Re–C": 1.989}, "bond_order": 0.82, "relaxed_force_constant_N_per_m": 274, "ligand's_intrinsic_charge_e": -0.02}], "angles_degrees": {"C–Re–C": [90, 95, 169], "C–Re–H": [85, 180]}, "centre's_charge_e": {"intrinsic": 0.39, "Bader": 1.28}, "dipole_moment_D": 0.26, "highest_filled_level_eV": -7.79, "orbital_gap_eV": 6.02, "zero_point_energy_kJ_per_mol": 130.5, "entropy_at_298_K_J_per_mol_K": 446, "strongest_harmonic_infrared_bands_[cm⁻¹,km/mol]": [[418, 127], [632, 98], [696, 237], [2108, 1052], [2116, 3766]], "atoms_Å": "Re 0.000 0.000 0.000; H 0.472 0.807 1.451; C 1.337 -1.369 0.545; O 2.110 -2.121 0.899; C -1.355 -0.888 1.155; O -2.109 -1.368 1.854; C -0.543 -0.927 -1.667; O -0.855 -1.459 -2.625; C -1.236 1.541 -0.235; O -1.923 2.440 -0.324; C 1.456 1.061 -0.844; O 2.296 1.688 -1.279"}}, {"species": "ReH(CO)4", "name": "tetracarbonylhydridorhenium", "formula": "C4HO4Re", "spin": "singlet", "spins_tried": ["singlet", "triplet", "quintet"], "starts_relaxed": {"by the learned potential": 30, "by DFT, until clearly higher": 3}, "in_PBE0-D3(BJ)": {"bonds_to_the_centre": [{"ligand": "H", "count": 1, "distances_Å": {"Re–H": 1.735}, "bond_order": 0.54, "relaxed_force_constant_N_per_m": 199, "ligand's_intrinsic_charge_e": -0.3}, {"ligand": "CO", "count": 1, "distances_Å": {"Re–C": 1.869}, "bond_order": 1.35, "relaxed_force_constant_N_per_m": 444, "ligand's_intrinsic_charge_e": -0.02}, {"ligand": "CO", "count": 1, "distances_Å": {"Re–C": 1.965}, "bond_order": 0.93, "relaxed_force_constant_N_per_m": 264, "ligand's_intrinsic_charge_e": -0.09}, {"ligand": "CO", "count": 2, "distances_Å": {"Re–C": 1.985}, "bond_order": 0.84, "relaxed_force_constant_N_per_m": 267, "ligand's_intrinsic_charge_e": -0.02}], "angles_degrees": {"C–Re–C": [89, 90, 96, 168], "C–Re–H": [84, 105, 166]}, "centre's_charge_e": {"intrinsic": 0.47, "Bader": 1.26}, "dipole_moment_D": 1.9, "highest_filled_level_eV": -7.56, "orbital_gap_eV": 3.97, "zero_point_energy_kJ_per_mol": 106.8, "entropy_at_298_K_J_per_mol_K": 417, "strongest_harmonic_infrared_bands_[cm⁻¹,km/mol]": [[411, 70], [710, 50], [1884, 83], [2064, 1092], [2106, 2815]], "atoms_Å": "Re 0.000 0.000 0.000; H 1.676 0.409 -0.188; C -0.800 0.417 -1.637; O -1.268 0.681 -2.651; C -1.751 -0.594 0.665; O -2.745 -0.951 1.101; C -0.192 1.894 0.562; O -0.274 2.996 0.822; C 0.554 -1.759 -0.733; O 0.897 -2.731 -1.209"}}, {"species": "CO", "name": "carbon monoxide", "formula": "CO", "smiles": "[C-]#[O+]", "spin": "singlet"}], "run_times": ["search over shapes, conformers and spins, with the learned potential OrbMol-v2, 3 runs (2 to 12 atoms): 11 to 86 s each on 4 vCPUs (AMD EPYC, Intel Xeon).", "PBE0-D3(BJ) relaxations and vibrations, in the DFT code, 2 runs (10 to 12 atoms): 639 to 1,541 s each on 8 vCPUs (AMD EPYC).", "single points in four functionals, with PBE0's charges and bond orders, in the DFT code, 2 runs (10 to 12 atoms): 228 to 248 s each on 8 vCPUs (AMD EPYC).", "PBE0-D3(BJ) relaxations and vibrations, in the DFT code (2 atoms): 6 s on 4 vCPUs (AMD EPYC).", "single points in four functionals, with PBE0's charges and bond orders, in the DFT code (2 atoms): 9 s on 4 vCPUs (AMD EPYC).", "PBE0 single points without and with spin–orbit coupling, in the DFT code (12 atoms): 23 s on 8 vCPUs (Intel Xeon).", "CCSD(T) in a triple-zeta basis, and MP2 in a quadruple-zeta one, in the DFT code, 2 runs (10 to 12 atoms): 338 to 546 s each on 16 vCPUs (AMD EPYC).", "PBE0 single points without and with spin–orbit coupling, in the DFT code, 2 runs (2 to 10 atoms): 3 to 19 s each on 4 vCPUs (AMD EPYC).", "CCSD(T) in a triple-zeta basis, and MP2 in a quadruple-zeta one, in the DFT code (2 atoms): 3 s on 4 vCPUs (AMD EPYC).", "PBE0-D3(BJ) single points of the two unrelaxed fragments, in the DFT code (10 atoms): 45 s on 4 vCPUs (AMD EPYC)."]}